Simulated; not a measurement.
{"series": "Core levels after adsorption of Hf(NEt2)4 on the close-packed faces of bare metals", "what_changes": "the metal", "about": "These values are gathered from the members' own records, and the series may have further members that aren't given here. A pair of members is compared in the methods that have both. The methods disagree on it if two put it in opposite orders, each by more than any stated margin, and it's otherwise too close to tell if one is within that margin. Signs are counted likewise. A percentage is null where the mean size is within the margin. Agreement between methods doesn't show that they're right.", "quantities": [{"quantity": "Hf 4f7/2 binding energy from the Fermi level, in eV", "methods_and_checks": ["Plane-wave PAW DFT in VASP 6.6.1, as the difference of total energies with and without a core hole, corrected on a surface for the hole's periodic images. Each functional takes the same structure, which r²SCAN+rVV10 in our DFT code relaxed, mostly from a learned potential's proposal. Each element's binding energies are tied to one measured line, so the functionals' agreement on their size shows little, and it's their changes between members that test them. The runs have a frozen core, and on our test molecules r²SCAN's 2p shifts of Al, Si, P and S were on average 6 to 7% larger than all-electron PySCF's, by up to 0.6 eV, and some metals' were off by as large a share or more. A small shift whose initial- and final-state parts nearly cancel can be off by a larger one. A member with unlike atoms of an element gives the sort that its note names. Unless the quantity names an element, that atom can be of another element from one member to the next, as the one that binds comes first. Outside metals each face has its own zero, its vacuum level, so a change of binding energy between faces includes that of their potentials, and spectra wouldn't show it as it stands. Members can differ in their site and coverage, and their own records have the known errors."], "members": [{"member": "bare Mo(110)", "note": "4f7/2 of Hf in Hf(NEt2)4, bonded to 4 N; its sort is unchecked against measurements", "r²SCAN": 15.5, "RPBE": 15.39, "PBEsol": 15.28}, {"member": "bare Ru(0001)", "note": "4f7/2 of Hf in Hf(NEt2)4, bonded to 4 N, and to 2 Ru of the surface; its sort is unchecked against measurements", "r²SCAN": 15.3, "RPBE": 15.17, "PBEsol": 15.04}], "agreement": {"margin": 0.1, "all methods": {"on_each_member's_sign": {"agree": 2, "disagree": 0}, "on_each_pair's_order": {"agree": 1, "disagree": 0}}, "RPBE against r²SCAN": {"on_each_member's_sign": {"agree": 2, "disagree": 0}, "on_each_pair's_order": {"agree": 1, "disagree": 0}, "mean_difference": -0.12, "mean_absolute_difference_as_percent_of_the_mean_size": 0.8, "mean_absolute_difference_in_changes_between_members_as_percent_of_their_mean_size": 10.0}, "PBEsol against r²SCAN": {"on_each_member's_sign": {"agree": 2, "disagree": 0}, "on_each_pair's_order": {"agree": 1, "disagree": 0}, "mean_difference": -0.24, "mean_absolute_difference_as_percent_of_the_mean_size": 1.6, "mean_absolute_difference_in_changes_between_members_as_percent_of_their_mean_size": 20.0}}}, {"quantity": "shift from free Hf(NEt2)4's Hf bonded to 4 N, in eV", "methods_and_checks": ["Plane-wave PAW DFT in VASP 6.6.1, as the difference of total energies with and without a core hole, corrected on a surface for the hole's periodic images. Each functional takes the same structure, which r²SCAN+rVV10 in our DFT code relaxed, mostly from a learned potential's proposal. Each element's binding energies are tied to one measured line, so the functionals' agreement on their size shows little, and it's their changes between members that test them. The runs have a frozen core, and on our test molecules r²SCAN's 2p shifts of Al, Si, P and S were on average 6 to 7% larger than all-electron PySCF's, by up to 0.6 eV, and some metals' were off by as large a share or more. A small shift whose initial- and final-state parts nearly cancel can be off by a larger one. A member with unlike atoms of an element gives the sort that its note names. Unless the quantity names an element, that atom can be of another element from one member to the next, as the one that binds comes first. Outside metals each face has its own zero, its vacuum level, so a change of binding energy between faces includes that of their potentials, and spectra wouldn't show it as it stands. Members can differ in their site and coverage, and their own records have the known errors."], "members": [{"member": "bare Mo(110)", "note": "4f7/2 of Hf in Hf(NEt2)4, bonded to 4 N; counted from free Hf(NEt2)4's Hf bonded to 4 N; its sort is unchecked against measurements", "r²SCAN": 0.09, "RPBE": 0.0, "PBEsol": 0.25}, {"member": "bare Ru(0001)", "note": "4f7/2 of Hf in Hf(NEt2)4, bonded to 4 N, and to 2 Ru of the surface; counted from free Hf(NEt2)4's Hf bonded to 4 N; its sort is unchecked against measurements", "r²SCAN": 0.29, "RPBE": 0.2, "PBEsol": 0.44}], "agreement": {"margin": 0.1, "all methods": {"on_each_member's_sign": {"agree": 1, "disagree": 0, "too_close_to_tell": 1}, "on_each_pair's_order": {"agree": 1, "disagree": 0}}, "RPBE against r²SCAN": {"on_each_member's_sign": {"agree": 1, "disagree": 0, "too_close_to_tell": 1}, "on_each_pair's_order": {"agree": 1, "disagree": 0}, "mean_difference": -0.09, "mean_absolute_difference_as_percent_of_the_mean_size": 47.4, "mean_absolute_difference_in_changes_between_members_as_percent_of_their_mean_size": 0.0}, "PBEsol against r²SCAN": {"on_each_member's_sign": {"agree": 1, "disagree": 0, "too_close_to_tell": 1}, "on_each_pair's_order": {"agree": 1, "disagree": 0}, "mean_difference": 0.155, "mean_absolute_difference_as_percent_of_the_mean_size": 81.6, "mean_absolute_difference_in_changes_between_members_as_percent_of_their_mean_size": 5.0}}}, {"quantity": "N 1s binding energy from the Fermi level, in eV", "methods_and_checks": ["Plane-wave PAW DFT in VASP 6.6.1, as the difference of total energies with and without a core hole, corrected on a surface for the hole's periodic images. Each functional takes the same structure, which r²SCAN+rVV10 in our DFT code relaxed, mostly from a learned potential's proposal. Each element's binding energies are tied to one measured line, so the functionals' agreement on their size shows little, and it's their changes between members that test them. The runs have a frozen core, and on our test molecules r²SCAN's 2p shifts of Al, Si, P and S were on average 6 to 7% larger than all-electron PySCF's, by up to 0.6 eV, and some metals' were off by as large a share or more. A small shift whose initial- and final-state parts nearly cancel can be off by a larger one. A member with unlike atoms of an element gives the sort that its note names. Unless the quantity names an element, that atom can be of another element from one member to the next, as the one that binds comes first. Outside metals each face has its own zero, its vacuum level, so a change of binding energy between faces includes that of their potentials, and spectra wouldn't show it as it stands. Members can differ in their site and coverage, and their own records have the known errors."], "members": [{"member": "bare Mo(110)", "note": "1s of N in Hf(NEt2)4, bonded to 2 C and Hf, and to Mo of the surface; its sort is unchecked against measurements", "r²SCAN": 398.64, "RPBE": 398.64, "PBEsol": 398.79}, {"member": "bare Ru(0001)", "note": "1s of N in Hf(NEt2)4, bonded to 2 C and Hf, and to Ru of the surface; its sort is unchecked against measurements", "r²SCAN": 398.51, "RPBE": 398.53, "PBEsol": 398.67}], "agreement": {"margin": 0.1, "all methods": {"on_each_member's_sign": {"agree": 2, "disagree": 0}, "on_each_pair's_order": {"agree": 1, "disagree": 0}}, "RPBE against r²SCAN": {"on_each_member's_sign": {"agree": 2, "disagree": 0}, "on_each_pair's_order": {"agree": 1, "disagree": 0}, "mean_difference": 0.01, "mean_absolute_difference_as_percent_of_the_mean_size": 0.0, "mean_absolute_difference_in_changes_between_members_as_percent_of_their_mean_size": 15.4}, "PBEsol against r²SCAN": {"on_each_member's_sign": {"agree": 2, "disagree": 0}, "on_each_pair's_order": {"agree": 1, "disagree": 0}, "mean_difference": 0.155, "mean_absolute_difference_as_percent_of_the_mean_size": 0.0, "mean_absolute_difference_in_changes_between_members_as_percent_of_their_mean_size": 7.7}}}, {"quantity": "shift from free Hf(NEt2)4's N bonded to 2 C and Hf, in eV", "methods_and_checks": ["Plane-wave PAW DFT in VASP 6.6.1, as the difference of total energies with and without a core hole, corrected on a surface for the hole's periodic images. Each functional takes the same structure, which r²SCAN+rVV10 in our DFT code relaxed, mostly from a learned potential's proposal. Each element's binding energies are tied to one measured line, so the functionals' agreement on their size shows little, and it's their changes between members that test them. The runs have a frozen core, and on our test molecules r²SCAN's 2p shifts of Al, Si, P and S were on average 6 to 7% larger than all-electron PySCF's, by up to 0.6 eV, and some metals' were off by as large a share or more. A small shift whose initial- and final-state parts nearly cancel can be off by a larger one. A member with unlike atoms of an element gives the sort that its note names. Unless the quantity names an element, that atom can be of another element from one member to the next, as the one that binds comes first. Outside metals each face has its own zero, its vacuum level, so a change of binding energy between faces includes that of their potentials, and spectra wouldn't show it as it stands. Members can differ in their site and coverage, and their own records have the known errors."], "members": [{"member": "bare Mo(110)", "note": "1s of N in Hf(NEt2)4, bonded to 2 C and Hf, and to Mo of the surface; counted from free Hf(NEt2)4's N bonded to 2 C and Hf; its sort is unchecked against measurements", "r²SCAN": 0.72, "RPBE": 0.6, "PBEsol": 0.8}, {"member": "bare Ru(0001)", "note": "1s of N in Hf(NEt2)4, bonded to 2 C and Hf, and to Ru of the surface; counted from free Hf(NEt2)4's N bonded to 2 C and Hf; its sort is unchecked against measurements", "r²SCAN": 1.01, "RPBE": 0.92, "PBEsol": 1.11}], "agreement": {"margin": 0.1, "all methods": {"on_each_member's_sign": {"agree": 2, "disagree": 0}, "on_each_pair's_order": {"agree": 1, "disagree": 0}}, "RPBE against r²SCAN": {"on_each_member's_sign": {"agree": 2, "disagree": 0}, "on_each_pair's_order": {"agree": 1, "disagree": 0}, "mean_difference": -0.105, "mean_absolute_difference_as_percent_of_the_mean_size": 12.1, "mean_absolute_difference_in_changes_between_members_as_percent_of_their_mean_size": 10.3}, "PBEsol against r²SCAN": {"on_each_member's_sign": {"agree": 2, "disagree": 0}, "on_each_pair's_order": {"agree": 1, "disagree": 0}, "mean_difference": 0.09, "mean_absolute_difference_as_percent_of_the_mean_size": 10.4, "mean_absolute_difference_in_changes_between_members_as_percent_of_their_mean_size": 6.9}}}, {"quantity": "C 1s binding energy from the Fermi level, in eV", "methods_and_checks": ["Plane-wave PAW DFT in VASP 6.6.1, as the difference of total energies with and without a core hole, corrected on a surface for the hole's periodic images. Each functional takes the same structure, which r²SCAN+rVV10 in our DFT code relaxed, mostly from a learned potential's proposal. Each element's binding energies are tied to one measured line, so the functionals' agreement on their size shows little, and it's their changes between members that test them. The runs have a frozen core, and on our test molecules r²SCAN's 2p shifts of Al, Si, P and S were on average 6 to 7% larger than all-electron PySCF's, by up to 0.6 eV, and some metals' were off by as large a share or more. A small shift whose initial- and final-state parts nearly cancel can be off by a larger one. A member with unlike atoms of an element gives the sort that its note names. Unless the quantity names an element, that atom can be of another element from one member to the next, as the one that binds comes first. Outside metals each face has its own zero, its vacuum level, so a change of binding energy between faces includes that of their potentials, and spectra wouldn't show it as it stands. Members can differ in their site and coverage, and their own records have the known errors."], "members": [{"member": "bare Mo(110)", "note": "1s of C in Hf(NEt2)4, bonded to 2 H, N and C, and to Mo of the surface; its sort is unchecked against measurements", "r²SCAN": 285.53, "RPBE": 285.5, "PBEsol": 285.52}, {"member": "bare Ru(0001)", "note": "1s of C in Hf(NEt2)4, bonded to 2 H, N and C; its sort is unchecked against measurements", "r²SCAN": 285.57, "RPBE": 285.52, "PBEsol": 285.49}], "agreement": {"margin": 0.1, "all methods": {"on_each_member's_sign": {"agree": 2, "disagree": 0}, "on_each_pair's_order": {"agree": 0, "disagree": 0, "too_close_to_tell": 1}}, "RPBE against r²SCAN": {"on_each_member's_sign": {"agree": 2, "disagree": 0}, "on_each_pair's_order": {"agree": 0, "disagree": 0, "too_close_to_tell": 1}, "mean_difference": -0.04, "mean_absolute_difference_as_percent_of_the_mean_size": 0.0, "mean_absolute_difference_in_changes_between_members_as_percent_of_their_mean_size": null}, "PBEsol against r²SCAN": {"on_each_member's_sign": {"agree": 2, "disagree": 0}, "on_each_pair's_order": {"agree": 0, "disagree": 0, "too_close_to_tell": 1}, "mean_difference": -0.045, "mean_absolute_difference_as_percent_of_the_mean_size": 0.0, "mean_absolute_difference_in_changes_between_members_as_percent_of_their_mean_size": null}}}, {"quantity": "shift from free Hf(NEt2)4's C bonded to 2 H, N and C, in eV", "methods_and_checks": ["Plane-wave PAW DFT in VASP 6.6.1, as the difference of total energies with and without a core hole, corrected on a surface for the hole's periodic images. Each functional takes the same structure, which r²SCAN+rVV10 in our DFT code relaxed, mostly from a learned potential's proposal. Each element's binding energies are tied to one measured line, so the functionals' agreement on their size shows little, and it's their changes between members that test them. The runs have a frozen core, and on our test molecules r²SCAN's 2p shifts of Al, Si, P and S were on average 6 to 7% larger than all-electron PySCF's, by up to 0.6 eV, and some metals' were off by as large a share or more. A small shift whose initial- and final-state parts nearly cancel can be off by a larger one. A member with unlike atoms of an element gives the sort that its note names. Unless the quantity names an element, that atom can be of another element from one member to the next, as the one that binds comes first. Outside metals each face has its own zero, its vacuum level, so a change of binding energy between faces includes that of their potentials, and spectra wouldn't show it as it stands. Members can differ in their site and coverage, and their own records have the known errors."], "members": [{"member": "bare Mo(110)", "note": "1s of C in Hf(NEt2)4, bonded to 2 H, N and C, and to Mo of the surface; counted from free Hf(NEt2)4's C bonded to 2 H, N and C (the mean of 8 such atoms, at 290.67 eV in r²SCAN, which lie from 290.57 to 290.90); its sort is unchecked against measurements", "r²SCAN": -0.51, "RPBE": -0.63, "PBEsol": -0.43}, {"member": "bare Ru(0001)", "note": "1s of C in Hf(NEt2)4, bonded to 2 H, N and C; counted from free Hf(NEt2)4's C bonded to 2 H, N and C (the mean of 8 such atoms, at 290.67 eV in r²SCAN, which lie from 290.57 to 290.90); its sort is unchecked against measurements", "r²SCAN": -0.05, "RPBE": -0.19, "PBEsol": -0.02}], "agreement": {"margin": 0.1, "all methods": {"on_each_member's_sign": {"agree": 1, "disagree": 0, "too_close_to_tell": 1}, "on_each_pair's_order": {"agree": 1, "disagree": 0}}, "RPBE against r²SCAN": {"on_each_member's_sign": {"agree": 1, "disagree": 0, "too_close_to_tell": 1}, "on_each_pair's_order": {"agree": 1, "disagree": 0}, "mean_difference": -0.13, "mean_absolute_difference_as_percent_of_the_mean_size": 46.4, "mean_absolute_difference_in_changes_between_members_as_percent_of_their_mean_size": 4.3}, "PBEsol against r²SCAN": {"on_each_member's_sign": {"agree": 1, "disagree": 0, "too_close_to_tell": 1}, "on_each_pair's_order": {"agree": 1, "disagree": 0}, "mean_difference": 0.055, "mean_absolute_difference_as_percent_of_the_mean_size": 19.6, "mean_absolute_difference_in_changes_between_members_as_percent_of_their_mean_size": 10.9}}}, {"quantity": "shift from free Hf(NEt2)4's C bonded to 3 H and C, in eV", "methods_and_checks": ["Plane-wave PAW DFT in VASP 6.6.1, as the difference of total energies with and without a core hole, corrected on a surface for the hole's periodic images. Each functional takes the same structure, which r²SCAN+rVV10 in our DFT code relaxed, mostly from a learned potential's proposal. Each element's binding energies are tied to one measured line, so the functionals' agreement on their size shows little, and it's their changes between members that test them. The runs have a frozen core, and on our test molecules r²SCAN's 2p shifts of Al, Si, P and S were on average 6 to 7% larger than all-electron PySCF's, by up to 0.6 eV, and some metals' were off by as large a share or more. A small shift whose initial- and final-state parts nearly cancel can be off by a larger one. A member with unlike atoms of an element gives the sort that its note names. Unless the quantity names an element, that atom can be of another element from one member to the next, as the one that binds comes first. Outside metals each face has its own zero, its vacuum level, so a change of binding energy between faces includes that of their potentials, and spectra wouldn't show it as it stands. Members can differ in their site and coverage, and their own records have the known errors."], "members": [{"member": "bare Mo(110)", "note": "1s of C in Hf(NEt2)4, bonded to 3 H and C; counted from free Hf(NEt2)4's C bonded to 3 H and C; its sort is unchecked against measurements", "r²SCAN": -0.34, "RPBE": -0.51, "PBEsol": -0.33}, {"member": "bare Ru(0001)", "note": "1s of C in Hf(NEt2)4, bonded to 3 H and C; counted from free Hf(NEt2)4's C bonded to 3 H and C; its sort is unchecked against measurements", "r²SCAN": -0.23, "RPBE": -0.39, "PBEsol": -0.21}], "agreement": {"margin": 0.1, "all methods": {"on_each_member's_sign": {"agree": 2, "disagree": 0}, "on_each_pair's_order": {"agree": 1, "disagree": 0}}, "RPBE against r²SCAN": {"on_each_member's_sign": {"agree": 2, "disagree": 0}, "on_each_pair's_order": {"agree": 1, "disagree": 0}, "mean_difference": -0.165, "mean_absolute_difference_as_percent_of_the_mean_size": 57.9, "mean_absolute_difference_in_changes_between_members_as_percent_of_their_mean_size": 9.1}, "PBEsol against r²SCAN": {"on_each_member's_sign": {"agree": 2, "disagree": 0}, "on_each_pair's_order": {"agree": 1, "disagree": 0}, "mean_difference": 0.015, "mean_absolute_difference_as_percent_of_the_mean_size": 5.3, "mean_absolute_difference_in_changes_between_members_as_percent_of_their_mean_size": 9.1}}}, {"quantity": "shift from the substrate's own line, of a surface atom that the species has changed, in eV", "methods_and_checks": ["Plane-wave PAW DFT in VASP 6.6.1, as the difference of total energies with and without a core hole, corrected on a surface for the hole's periodic images. Each functional takes the same structure, which r²SCAN+rVV10 in our DFT code relaxed, mostly from a learned potential's proposal. Each element's binding energies are tied to one measured line, so the functionals' agreement on their size shows little, and it's their changes between members that test them. The runs have a frozen core, and on our test molecules r²SCAN's 2p shifts of Al, Si, P and S were on average 6 to 7% larger than all-electron PySCF's, by up to 0.6 eV, and some metals' were off by as large a share or more. A small shift whose initial- and final-state parts nearly cancel can be off by a larger one. A member with unlike atoms of an element gives the sort that its note names. Unless the quantity names an element, that atom can be of another element from one member to the next, as the one that binds comes first. Outside metals each face has its own zero, its vacuum level, so a change of binding energy between faces includes that of their potentials, and spectra wouldn't show it as it stands. Members can differ in their site and coverage, and their own records have the known errors."], "members": [{"member": "bare Mo(110)", "note": "3d5/2 of surface Mo bonded to 10 Mo, and to N of the species; its sort is unchecked against measurements", "r²SCAN": -0.11, "RPBE": -0.13, "PBEsol": -0.12}, {"member": "bare Ru(0001)", "note": "3d5/2 of surface Ru bonded to 9 Ru, and to N of the species; its sort is unchecked against measurements", "r²SCAN": -0.24, "RPBE": -0.23, "PBEsol": -0.2}], "agreement": {"margin": 0.1, "all methods": {"on_each_member's_sign": {"agree": 2, "disagree": 0}, "on_each_pair's_order": {"agree": 0, "disagree": 0, "too_close_to_tell": 1}}, "RPBE against r²SCAN": {"on_each_member's_sign": {"agree": 2, "disagree": 0}, "on_each_pair's_order": {"agree": 0, "disagree": 0, "too_close_to_tell": 1}, "mean_difference": -0.005, "mean_absolute_difference_as_percent_of_the_mean_size": 8.6, "mean_absolute_difference_in_changes_between_members_as_percent_of_their_mean_size": 23.1}, "PBEsol against r²SCAN": {"on_each_member's_sign": {"agree": 2, "disagree": 0}, "on_each_pair's_order": {"agree": 0, "disagree": 0, "too_close_to_tell": 1}, "mean_difference": 0.015, "mean_absolute_difference_as_percent_of_the_mean_size": 14.3, "mean_absolute_difference_in_changes_between_members_as_percent_of_their_mean_size": 38.5}}}]}